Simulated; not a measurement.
{"formula": "NiPt6Sn", "space_group": "P4/mmm", "property": "Bader charges", "method": {"name": "r²SCAN, with Bader's analysis of the density", "program": "our DFT code", "known_error": "In our tests on over 100 crystals, our DFT code's and VASP's mean charges of an element differed by 0.01 e in the median, and by about 0.3 e at most, in perchlorates, where our DFT code's match a calculation with all the electrons."}, "notes": ["Sites are numbered by element in the order of the structure's list, and are given only where an element's atoms differ by 0.05 e or more.", "A Bader charge is not an oxidation state: in a salt it's usually smaller, and in an alloy it also counts how the atoms share the space.", "Our own script averages the atoms' charges, and gives any maximum of the density on a bond between two like atoms of a non-metal or metalloid to those atoms.", "Electrons between the atoms, as in an electride, count as an atom's unless the density has a maximum there.", "The values leave out spin–orbit coupling.", "The remaining notes are on the crystal's structure and ground state.", "r²SCAN can give a metal moments that are too large, or that the real one lacks, and can choose the wrong order."], "caution": "The crystal's structure or ground state is in some doubt; see the notes after the results.", "structure": {"cell": {"a": 3.957, "c": 7.872}, "sites": [["Ni", "1a", 0, 0, 0], ["Pt", "1c", 0.5, 0.5, 0], ["Pt", "1d", 0.5, 0.5, 0.5], ["Pt", "4i", 0, 0.5, 0.2382], ["Sn", "1b", 0, 0, 0.5]], "relaxed_in": "r²SCAN", "starting_structure": "a calculated one from the Alexandria database"}, "values": {"mean_charges_e": {"Ni": 0.65, "Pt": -0.31, "Sn": 1.24}, "charges_of_unlike_sites_e": {"Pt1": -0.17, "Pt2": -0.47, "Pt3": -0.31}, "mean_basin_volumes_Å3": {"Ni": 9.9, "Pt": 16.6, "Sn": 13.4}}, "ground_state": {"method": "r²SCAN", "program": "our DFT code", "energy_above_hull_meV_per_atom": 44, "magnetic_order": "antiferromagnetic"}, "notes_on_the_results": {"notes": ["The remaining notes are on the crystal's structure and ground state.", "In its magnetic order, a distortion strains the crystal by up to 0.9% and shifts atoms by up to 0.04 Å, which is averaged out in the structure that is given."]}, "run_times": {"this_property": ["Our DFT code, r²SCAN single point with Bader charges (16 atoms, 400 k-points, spin-polarised): 8.3 min on 16 vCPUs (AMD EPYC)."]}}